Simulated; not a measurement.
{"formula": "K2S2O7", "space_group": "C2/c", "property": "dielectric response", "method": {"name": "r²SCAN perturbation theory, at 0 K", "program": "dft", "known_error": "In our tests against measurements, in r²SCAN, electronic permittivities of main-group and closed-shell compounds were typically 4% too high (65 crystals), and static ones under 20 were 4% off (85, mostly measured at room temperature)."}, "notes": ["The indices and the reflectance, at normal incidence, hold well below the gap and above the vibrations, and the polarisability is by Clausius and Mossotti's relation. A single permittivity is a mean over directions, and the single index and the reflectance follow from the mean electronic permittivity. The principal indices are listed lowest first, and the birefringence is their spread.", "Tensors have x along a and y in the plane of a and b, and a Born tensor is that of the atom at its site's listed position, with a row for each direction of the field. An element's sites are numbered in the structure's order.", "The listed frequencies are harmonic, at Γ and transverse, with each degenerate set given once. Stability away from Γ wasn't calculated.", "The remaining notes are on the crystal's structure and ground state.", "The gap in r²SCAN is typically 20 to 30% too narrow, by our tests."], "values": {"static_permittivity": 5.75, "electronic_permittivity": 2.26, "ionic_permittivity": 3.49, "refractive_index": 1.5, "principal_refractive_indices": [1.489, 1.494, 1.53], "birefringence": 0.04, "reflectance_below_the_gap": 0.041, "electronic_polarisability_Å3_per_formula_unit": 11.6, "static_permittivity_tensor": [[6.88, 0, 0.56], [0, 5.34, 0], [0.56, 0, 5.03]], "electronic_permittivity_tensor": [[2.31, 0, 0.05], [0, 2.22, 0], [0.05, 0, 2.26]], "born_charges_e": [{"site": "K", "mean": 1.26, "tensor": [[1.22, -0.06, -0.09], [-0.08, 1.3, 0.01], [-0.05, -0.04, 1.26]]}, {"site": "S", "mean": 3.26, "tensor": [[3.5, -0.4, 0.26], [0.23, 2.96, 0.19], [0.2, -0.27, 3.33]]}, {"site": "O1", "mean": -1.55, "tensor": [[-2.29, 0, -1.05], [0, -0.93, 0], [-1.0, 0, -1.44]]}, {"site": "O2", "mean": -1.24, "tensor": [[-1.04, -0.09, 0.18], [-0.23, -1.13, 0.35], [0.33, 0.51, -1.56]]}, {"site": "O3", "mean": -1.26, "tensor": [[-1.24, 0.39, 0.41], [0.22, -1.21, -0.39], [0.26, -0.25, -1.33]]}, {"site": "O4", "mean": -1.24, "tensor": [[-1.29, -0.47, -0.23], [-0.45, -1.45, -0.27], [-0.24, -0.29, -0.98]]}], "infrared_active_frequencies_cm-1": [63, 67, 93, 93, 124, 124, 135, 145, 160, 160, 176, 206, 315, 321, 331, 455, 513, 545, 551, 555, 578, 642, 724, 727, 1042, 1095, 1243, 1244, 1289, 1290], "permittivity_that_each_adds": [0.39, 0.19, 0.28, 0.37, 0.04, 0.58, 0.24, 0.08, 0.16, 0.33, 0.13, 0.01, 0.0, 0.0, 0.01, 0.0, 0.01, 0.25, 0.05, 0.0, 0.03, 0.0, 0.12, 0.02, 0.02, 0.01, 0.08, 0.0, 0.06, 0.01], "other_optical_frequencies_cm-1": [39, 67, 76, 83, 86, 90, 97, 116, 117, 123, 140, 163, 171, 178, 198, 313, 319, 326, 448, 508, 550, 550, 573, 588, 644, 727, 737, 1042, 1099, 1232, 1258, 1280, 1286], "highest_polar_longitudinal_frequency_cm-1": 1343}, "structure": {"cell": {"a": 12.314, "b": 7.306, "c": 7.285, "beta": 93.42}, "sites": [["K", "8f", 0.147, 0.148, 0.3564], ["S", "8f", 0.1026, 0.3189, 0.8604], ["O", "4e", 0, 0.5757, 0.25], ["O", "8f", 0.057, 0.2113, 0.0046], ["O", "8f", 0.1523, 0.2054, 0.7246], ["O", "8f", 0.1682, 0.473, 0.9229]], "relaxed_in": "r²SCAN", "starting_structure": "a measured one from the Crystallography Open Database"}, "ground_state": {"method": "r²SCAN", "program": "dft", "energy_above_hull_meV_per_atom": 0, "magnetic_order": "none"}, "notes_on_the_results": {"notes": ["Of the 3.49 that the ions add to the mean permittivity, 0.58 comes from the vibration at 124 cm⁻¹ (kinetic energy 70% K and 20% O), 0.39 from that at 63 cm⁻¹ (46% O, 38% K and 16% S) and 0.37 from that at 93 cm⁻¹ (79% O and 18% K). The polar vibrations' mean frequency, weighted by what each adds and taken over inverse squares, is 108 cm⁻¹.", "The lowest optical vibration's kinetic energy is 46% O, 38% K and 16% S, and the highest one's 55% O and 45% S.", "The structure's symmetry forbids piezoelectricity."]}, "run_times": {"this_property": ["r²SCAN DFPT Γ-point phonons, permittivity and Born charges with their ground state (22 atoms, 36 k-points, further k-points of its own for the field's response): 41 s on 16 vCPUs (AMD EPYC)."]}}